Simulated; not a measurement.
{"step": "Al(dmap)(CH3)* → Al(CH3)* + dmap*", "abbreviations": {"dmap": "1-dimethylamino-2-propoxide, C5H12NO"}, "face": "Ni(111)", "about": "Part of a network of reactions for the thermal atomic layer deposition of Ni on itself. The slab was cut from the crystal at rev-vdW-DF2's lattice (a = 3.497 Å), and is 6.1 Å thick, with its lowest 50% of atoms held. It's a magnet in rev-vdW-DF2, with up to 0.7 μB on an atom, and the learned potentials that proposed its structures take no spin. In rev-vdW-DF2's tests of this slab with Cl, CO and an adatom, a finer k-mesh than the energies' moved an energy of adsorption by up to 0.01 eV (0.8%), a wider cell (where the site was the same) by 0.007 eV (0.4%), and more held layers by 0.01 eV (0.6%), where the percentages are of those energies' mean size. r²SCAN+rVV10 makes the clean slab a stronger magnet than rev-vdW-DF2 does (0.81 μB an atom against 0.65), and can stand apart on it: counted from CH₄ and H₂, it puts a C atom 0.48 eV higher, against at most 0.13 on the pure metals without spin.", "method": "Plane-wave PAW DFT in our DFT code. rev-vdW-DF2 made the structures and vibrations, from starts that learned potentials proposed, and r²SCAN+rVV10, optB88-vdW and RPBE are single points on those structures. optB88-vdW is close kin to rev-vdW-DF2, so their agreement shows little, and RPBE has no dispersion, so it binds large fragments too weakly. A star marks what is adsorbed. Each fragment is alone in its cell on a clean face, where a film that grows is crowded and rough. Energies are electronic, with no zero-point energy unless they say so. The slab is Ni64, with its lowest 32 atoms held, in a cell of 0.85 nm² by 22.5 Å, with a dipole correction. Its k-mesh is 2×2 shifted for structures and 3×3 shifted for energies, which are extrapolated from a Gaussian smearing of 0.2 eV. Each energy had a search for lower electronic states. rev-vdW-DF2's also tested for a magnet, and the other methods have spin only where it found one. Wavenumbers are with the slab held still, so by the reduced mass the stretch of a bond to one of its atoms is too low, by up to about half where that atom is much the lighter. Reactants and products are each at their lowest found, and apart, from runs that aren't among those timed here. Atoms count as bonded within 1.22 times the sum of their covalent radii plus 0.1 Å, and hollows of different stacking aren't told apart.", "search": "The learned potential PET-MAD began 32 scans, and refined the lowest, which it also tried at 24 other places. Another learned potential climbed from 32 copies of the lowest tops. DFT tried 2 of the lowest paths, and a lower one may exist. Moves between sites and conformers are taken to be faster than the step. One calculator jumped between all these structures, which is the likely cause of any warning on its trajectory's energy.", "known_errors": ["Against 15 barriers of small molecules on Ru, Rh, Ir and NiAl, derived from measurements (three are those of functionals that match molecular beams, one of them RPBE), the mean absolute error was 0.41 eV (46% of the mean size) in rev-vdW-DF2, 0.50 (55%) in r²SCAN+rVV10, 0.35 (39%) in optB88-vdW and 0.16 (18%) in RPBE. On average rev-vdW-DF2 put the 7 from the gas 0.56 eV (77%) too low, the 5 splittings on the surface 0.29 eV (31%) too low and the 3 recombinations 0.28 eV (22%) too high. In rev-vdW-DF2, 29 differences between them of over 0.2 eV (0.87 on average) were 58% off, and 86% had the right sign. So rev-vdW-DF2 missed our pass mark (0.2 eV and 25%, with differences under 50% off and 85% right in sign). RPBE met it. Trends between faces are barely tested. No measured case had a halogen, a precursor or a large ligand, or was on Mo or a silicide.", "In all 26 whole reactions that were checked against tabulated enthalpies (of metal halides, carbonyls and RuO₄), all four methods put the way from the gaseous precursor to the film too far uphill, by a mean 1.6 to 1.9 eV a molecule (47% to 57% of the mean size). Their spread doesn't show this error, and how it's shared among the steps is unknown.", "A random 162 steps were searched again on PET-MAD alone, about three times as hard and from another seed. In rev-vdW-DF2 its top was over 0.1 eV lower (about 14% of a typical barrier) in 24, and that much higher in 11. Only 10 of the lower ones were converged saddles that lead to the products, and those were at most 0.5 eV lower.", "As a test of the program alone, VASP made r²SCAN+rVV10 single points on the same structures for 1099 steps of smaller fragments without spin. Its barriers differed from our DFT code's by a mean 0.004 eV (0.6% of their mean size), and by at most 0.03."], "outcome": "The top is a saddle that was converged on DFT's forces, with a negative curvature along its mode. DFT relaxations from its two sides gave the structures before and after it. Those could stop at 0.05 eV/Å, so either may be a shelf and no true minimum.", "top_above_the_reactants_eV": {"rev-vdW-DF2": 0.83, "r²SCAN+rVV10": 0.58, "optB88-vdW": 0.88, "RPBE": 1.35, "range": "0.77 eV, 85% of their mean size (0.30 eV without RPBE)"}, "reaction_energy_eV": {"rev-vdW-DF2": 0.32, "r²SCAN+rVV10": 0.1, "optB88-vdW": 0.4, "RPBE": 0.66, "range": "0.56 eV, 151% of their mean size (0.30 eV without RPBE)", "signs": "agree"}, "rates": {"about": "By transition-state theory, at kT/h over the highest in free energy of the top and the two sides, with no tunnelling, diffusion or count of equivalent paths. Where two fragments meet, a constant is per site, and is to be multiplied by both coverages. The adsorbate's atoms vibrate harmonically on a rigid slab, with imaginary modes and those under 50 cm⁻¹ raised to that, which understates the entropy of what is loosely bound.", "°C": [200, 300, 400], "forward": {"rev-vdW-DF2_zero_point_change_to_the_top_eV": -0.04, "rev-vdW-DF2_prefactor_over_the_top_at_300_°C_per_s": "2.3e+12", "log10_rate_constant_per_s": {"rev-vdW-DF2": [3.9, 5.4, 6.5], "r²SCAN+rVV10": [6.6, 7.6, 8.4], "optB88-vdW": [3.4, 5.0, 6.1], "RPBE": [-1.6, 0.9, 2.6], "range": [8.2, 6.7, 5.8], "range_without_RPBE": [3.2, 2.6, 2.3]}}, "backward": {"rev-vdW-DF2_zero_point_change_to_the_top_eV": -0.02, "rev-vdW-DF2_prefactor_over_the_top_at_300_°C_per_s": "1.0e+12", "log10_rate_constant_per_s": {"rev-vdW-DF2": [6.8, 7.7, 8.4], "r²SCAN+rVV10": [7.1, 7.9, 8.6], "optB88-vdW": [7.1, 8.0, 8.6], "RPBE": [4.8, 6.1, 7.0], "range": [2.3, 1.9, 1.6], "range_without_RPBE": [0.3, 0.3, 0.2]}}}, "in_rev-vdW-DF2": {"apart": {"Al(dmap)(CH3)*": "Al to 3 Ni; O to 1 Ni", "Al(CH3)*": "Al to 3 Ni", "dmap*": "O to 3 Ni; N to 1 Ni"}, "along_the_path": {"before": {"eV_against_the_top_on_the_structures_mesh": -0.59, "parting_Al1–O12_Å": 1.82, "bonded": "Al to 4 Ni; O to 1 Ni; N to 1 Ni"}, "top": {"eV_against_the_top_on_the_structures_mesh": 0.0, "parting_Al1–O12_Å": 2.51, "bonded": "Al to 3 Ni; O to 2 Ni; N to 1 Ni"}, "after": {"eV_against_the_top_on_the_structures_mesh": -0.19, "parting_Al1–O12_Å": 3.64, "bonded": "Al to 3 Ni; O to 3 Ni; N to 1 Ni"}}, "at_the_top": {"bonds_to_the_slab_Å": {"Al1–Ni(s)": [2.3, 2.37, 2.4], "O12–Ni(s)": [2.05, 2.1], "N16–Ni(s)": [2.17]}, "own_bonds_Å": {"Al1–C2": 1.97, "C6–C10": 1.52, "C10–O12": 1.44, "C10–C13": 1.53, "C13–N16": 1.49, "N16–C17": 1.48, "N16–C21": 1.48}, "bader_charge_e": 0.59, "bader_charges_e": {"Al1": 1.86, "C2": -0.71, "C6": 0.01, "C10": 0.48, "O12": -1.1, "C13": 0.28, "N16": -0.92, "C17": 0.28, "C21": 0.28}, "work_function_eV": {"clean": 5.33, "with_it": 3.64}, "d_band_centre_of_the_bonded_atoms_when_clean_eV": -1.46, "moment_of_the_cell_μB": {"clean": 41.45, "with_it": 40.63}, "largest_move_of_a_slab_atom_Å": 0.24, "wavenumbers_cm-1": "116i 67 76 78 83 111 151 152 157 167 200 205 215 235 242 269 302 330 346 371 450 471 495 545 620 624 646 803 819 895 910 985 1000 1021 1065 1076 1113 1146 1161 1163 1215 1262 1289 1322 1347 1358 1375 1392 1395 1401 1409 1415 1417 1423 1433 1435 1442 2846 2862 2872 2902 2915 2924 2933 2961 2975 2986 2997 3005 3012 3018 3020", "structure_Å": "Al1 0.00 0.00 1.83; C2 -0.17 -0.13 3.79; H3 0.24 -1.09 4.16; H4 0.33 0.69 4.33; H5 -1.24 -0.10 4.05; C6 2.93 1.81 3.31; H7 3.52 2.46 2.64; H8 1.88 2.14 3.25; H9 3.29 1.95 4.34; C10 3.06 0.35 2.88; H11 2.48 -0.28 3.57; O12 2.49 0.16 1.57; C13 4.53 -0.06 2.95; H14 5.15 0.68 2.43; H15 4.80 -0.04 4.03; N16 4.86 -1.40 2.40; C17 3.95 -2.43 2.94; H18 3.97 -2.42 4.05; H19 4.29 -3.42 2.59; H20 2.93 -2.27 2.58; C21 6.23 -1.73 2.87; H22 6.93 -0.96 2.50; H23 6.54 -2.70 2.46; H24 6.26 -1.76 3.97; Ni(s) -1.33 0.88 0.03; Ni(s) -0.10 -1.32 -0.05; Ni(s) 1.13 0.96 -0.02; Ni(s) 2.39 -1.31 0.08; Ni(s) 3.64 0.89 0.03; Ni(s) 4.89 -1.31 0.24"}}, "run_times": ["a search for a fragment's poses with the learned potential PET-MAD (88 atoms): 650 s on 16 vCPUs (AMD EPYC).", "a search for a step's saddles with the learned potential PET-MAD (88 atoms): 2,797 s on 16 vCPUs (Intel Xeon).", "rev-vdW-DF2 search for a saddle and its ends in our DFT code, with the learned potential PET-MAD choosing the steps (88 atoms): 1,850 s on 16 vCPUs (Intel Xeon).", "rev-vdW-DF2 relaxation of a slab in our DFT code (64 atoms): 78 s on 16 vCPUs (AMD EPYC).", "rev-vdW-DF2 single point on a slab in our DFT code, with a search for lower electronic states, 3 runs (64 to 88 atoms): 145 to 324 s each on 16 vCPUs (AMD EPYC, Intel Xeon).", "r²SCAN+rVV10 single point on a slab in our DFT code, with a search for lower electronic states, 2 runs (64 to 88 atoms): 549 to 550 s each on 16 vCPUs (AMD EPYC, Intel Xeon).", "optB88-vdW single point on a slab in our DFT code, with a search for lower electronic states, 2 runs (64 to 88 atoms): 158 to 472 s each on 16 vCPUs (AMD EPYC, Intel Xeon).", "RPBE single point on a slab in our DFT code, with a search for lower electronic states, 2 runs (64 to 88 atoms): 152 to 316 s each on 16 vCPUs (AMD EPYC, Intel Xeon).", "searches for saddles and their ends with a learned potential, and not DFT (88 atoms): 24 s on one shared H100.", "rev-vdW-DF2 force constants of an adsorbate by finite differences in our DFT code, 4 runs (88 atoms): 678 to 1,429 s each on 16 vCPUs (AMD EPYC, Intel Xeon)."]}